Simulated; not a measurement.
{"guest": "C", "face": "NiSi₂(111)", "about": "C on the face and between the atoms under it. That bears on whether it gathers at the face of a growing film of NiSi2, or is buried in it. The face was cut from the crystal with a = 5.44 Å, with Si outermost.", "coverage": "1 C atom in the cell, or 2.0 on each nm²", "method": "Plane-wave PAW DFT in VASP 6.6.1, with its usual datasets at 450 eV. rev-vdW-DF2 made the structures, from the proposals of the learned potential PET-MAD. RPBE, BEEF-vdW and r²SCAN+rVV10 are single points on those, with all lengths scaled to each one's own lattice. The face is an ideal one, in a small cell with no other defect, and energies are electronic unless they say otherwise. The slab is Ni16Si32, 10.9 Å thick with its lowest 16 atoms held, in a cell of 0.51 nm² by 24.5 Å. Its k-mesh is 3×3 for structures and 5×5 for energies, which are extrapolated from a Gaussian smearing of 0.2 eV, and have a dipole correction. The slab's runs have no spin, and each state was tested for a magnet from one start in rev-vdW-DF2. Against rev-vdW-DF2's, lengths are +0.8% in RPBE, +0.3% in BEEF-vdW, -1.0% in r²SCAN+rVV10. A depth is measured from the surface that a ball of radius 4 Å traces as it rolls over the film's nuclei. An atom is on the face where that is negative, shallow down to 2.58 Å, and deep from there to 5.16 Å.", "search": "PET-MAD relaxed 94 starts of the atom, on the face and under it, and found 14 minima that leave the other atoms on their sites. DFT relaxed the lowest few of each zone, and also started in up to three shallow holes where PET-MAD has no minimum. A zone's state is the lowest that ended there. Any structure in which whole planes of the film had slid was set aside, even if lower, since these values are for the unfaulted film. PET-MAD then tried 96 bands between near minima, and 48 pushes of the atom. A top is the highest saddle that DFT converged on the lowest route that was found between two states, and was followed down on both sides. A route may begin at any site on the face whose depth is less than −0.8 Å, since moves along the face are taken to be easier. A lower state or route may exist, and a hop this near the face needn't have the bulk's barrier. Last, as a test, each buried state with a film atom over 0.6 Å off its clean site was shaken at random, by about 0.08 Å an atom, and relaxed again. One such shake can miss an unstable state.", "known_errors": ["Our check against measurements, mostly quoted ones, had only lone atoms in pure metals, with no halogen and only two on a lattice site. It added the interstitials' zero-point energies. For the deepest H's energy against the enthalpy of solution in the bulk, in 14 cases (H), rev-vdW-DF2 was off by a mean 0.11 eV (24% of their mean size), and by 21% in the changes between them, which met our mark. The first figure is 42% in RPBE, 52% in BEEF-vdW and 23% in r²SCAN+rVV10. For the face's state against the deepest, beside the enthalpy of segregation, in 15 cases (C, S, Si and H), rev-vdW-DF2 was off by a mean 0.29 eV (23% of their mean size), and by 56% in the changes between them, which missed our mark. The first figure is 25% in RPBE, 25% in BEEF-vdW and 30% in r²SCAN+rVV10. Those on a lattice site were off by 0.70 eV (50%) and 0.75 eV (79%), against measurements that we had marked beforehand as weak.", "For the barriers against measured ones, most of which are of diffusion in the bulk and were set beside the inner hop's, in 15 cases (C, H, N and O), rev-vdW-DF2 was off by a mean 0.24 eV (18% of their mean size), and by 34% in the changes between them, which missed our mark. The first figure is 17% in RPBE, 19% in BEEF-vdW and 19% in r²SCAN+rVV10.", "In random samples, the differences between a case's states and tops moved by a mean 0.01 eV (1% of their mean size) and at most 0.10 eV, in 174 cases, with two more k-points each way in rev-vdW-DF2. Lone atoms' formation energies then moved by a mean 0.01 eV (1% of their mean size) and at most 0.14 eV, in 171 cases. The Bader charges' grid wasn't tested.", "Our DFT code, a second code with its own datasets, differed on the energies between states and tops by a mean 0.02 eV (1% of their mean size) and at most 0.14 eV, in 122 cases, and in r²SCAN+rVV10 by a mean 0.02 eV (1% of their mean size) and at most 0.15 eV, in 122 cases. It didn't repeat the formation energies.", "On lattice sites, a larger slab moved those differences in rev-vdW-DF2 by a mean 0.11 eV (13% of their mean size) and at most 0.53 eV, in 18 cases, and the formation energies by a mean 0.09 eV (5% of their mean size) and at most 0.59 eV, in 20 cases.", "Between the atoms, a larger slab moved those differences in rev-vdW-DF2 by a mean 0.08 eV (4% of their mean size) and at most 0.37 eV, in 9 cases, and the formation energies by a mean 0.05 eV (4% of their mean size) and at most 0.20 eV, in 9 cases.", "With three times the starts, on the same potential, 1 of 119 states and 1 of 15 tops were new or over 0.05 eV lower."], "states": {"on the face": {"formation_energy_eV": {"from": "CH4 less 2 H2, in the gas", "rev-vdW-DF2": 3.32, "RPBE": 3.64, "BEEF-vdW": 3.33, "r²SCAN+rVV10": 3.63, "range": "0.32 eV, 9% of their mean size", "signs": "agree"}, "in_rev-vdW-DF2": {"depth_Å": -1.02, "height_over_the_clean_face's_outermost_atoms_Å": 0.9, "nearest_neighbours_Å": {"Si": [1.96, 1.96, 1.96], "Ni": [2.05]}, "bader_charge_e": -1.86, "largest_move_of_a_film_atom_Å": 0.47, "strain_energy_of_the_film_without_its_guests_on_the_structures_mesh_eV": 1.72, "wavenumbers_cm-1": "498 508 511", "it_and_its_neighbours_Å": "C 0.00 0.00 0.90; Si -1.62 -0.93 0.32; Si 1.62 -0.93 0.32; Si 0.00 1.87 0.32; Ni 0.00 0.00 -1.15"}}, "shallow": {"formation_energy_eV": {"from": "CH4 less 2 H2, in the gas", "rev-vdW-DF2": 3.75, "RPBE": 4.13, "BEEF-vdW": 3.85, "r²SCAN+rVV10": 4.24, "range": "0.49 eV, 12% of their mean size", "signs": "agree"}, "energy_over_that_on_the_face_eV": {"rev-vdW-DF2": 0.42, "RPBE": 0.49, "BEEF-vdW": 0.52, "r²SCAN+rVV10": 0.61, "range": "0.19 eV, 37% of their mean size", "signs": "agree"}, "in_rev-vdW-DF2": {"depth_Å": 0.15, "height_over_the_clean_face's_outermost_atoms_Å": -0.3, "nearest_neighbours_Å": {"Si": [1.8, 1.92], "Ni": [1.94, 2.08]}, "bader_charge_e": -1.63, "largest_move_of_a_film_atom_Å": 1.16, "strain_energy_of_the_film_without_its_guests_on_the_structures_mesh_eV": 1.4, "wavenumbers_cm-1": "245 418 799", "it_and_its_neighbours_Å": "C 0.00 0.00 -0.30; Si 0.77 -1.18 0.81; Si 0.11 1.53 -1.46; Ni -1.85 0.38 -0.74; Ni 2.00 0.35 -0.73"}}, "deep": {"formation_energy_eV": {"from": "CH4 less 2 H2, in the gas", "rev-vdW-DF2": 4.22, "RPBE": 4.6, "BEEF-vdW": 4.32, "r²SCAN+rVV10": 4.91, "range": "0.69 eV, 15% of their mean size", "signs": "agree"}, "energy_over_that_on_the_face_eV": {"rev-vdW-DF2": 0.9, "RPBE": 0.96, "BEEF-vdW": 0.98, "r²SCAN+rVV10": 1.28, "range": "0.38 eV, 37% of their mean size", "signs": "agree"}, "in_rev-vdW-DF2": {"depth_Å": 4.2, "height_over_the_clean_face's_outermost_atoms_Å": -4.61, "nearest_neighbours_Å": {"Si": [1.8, 1.84, 1.9], "Ni": [1.9]}, "bader_charge_e": -2.16, "largest_move_of_a_film_atom_Å": 0.68, "strain_energy_of_the_film_without_its_guests_on_the_structures_mesh_eV": 1.96, "wavenumbers_cm-1": "421 689 775", "it_and_its_neighbours_Å": "C 0.00 0.00 -4.61; Si 0.60 -1.69 -4.73; Si 0.39 0.75 -6.25; Ni 0.69 1.33 -3.45; Si -1.28 -0.10 -3.20"}}}, "barriers": {"rates": "By transition-state theory for one atom, at kT/h over the highest in free energy of the top and the two states, with no tunnelling or count of equivalent paths. Only that atom vibrates, harmonically and as in rev-vdW-DF2, with modes under 50 cm⁻¹ raised to that. At a top it has the two modes across its own motion.", "°C": [200, 300, 400], "from the face to the shallow state": {"route": "PET-MAD's route has 2 saddles, of which DFT tried the highest 2. DFT tried the tops of 2 routes.", "inward": {"barrier_eV": {"rev-vdW-DF2": 0.77, "RPBE": 0.83, "BEEF-vdW": 0.86, "r²SCAN+rVV10": 1.0, "range": "0.23 eV, 27% of their mean size"}, "rev-vdW-DF2_zero_point_change_to_the_top_eV": -0.02, "rev-vdW-DF2_prefactor_at_300_°C_per_s": "8.1e+12", "log10_rate_constant_per_s": {"rev-vdW-DF2": [5.0, 6.4, 7.4], "RPBE": [4.3, 5.8, 6.9], "BEEF-vdW": [3.9, 5.5, 6.7], "r²SCAN+rVV10": [2.5, 4.3, 5.6], "range": [2.5, 2.1, 1.8]}}, "outward": {"barrier_eV": {"rev-vdW-DF2": 0.34, "RPBE": 0.34, "BEEF-vdW": 0.34, "r²SCAN+rVV10": 0.4, "range": "0.06 eV, 17% of their mean size"}, "rev-vdW-DF2_zero_point_change_to_the_top_eV": -0.02, "rev-vdW-DF2_prefactor_at_300_°C_per_s": "5.7e+12", "log10_rate_constant_per_s": {"rev-vdW-DF2": [9.3, 9.9, 10.4], "RPBE": [9.3, 9.9, 10.4], "BEEF-vdW": [9.3, 9.9, 10.4], "r²SCAN+rVV10": [8.7, 9.5, 10.0], "range": [0.6, 0.4, 0.4]}}, "top_in_rev-vdW-DF2": {"depth_Å": -0.19, "height_over_the_clean_face's_outermost_atoms_Å": 0.02, "nearest_neighbours_Å": {"Si": [1.82, 1.89], "Ni": [1.98, 2.12]}, "bader_charge_e": -1.76, "largest_move_of_a_film_atom_Å": 0.83, "strain_energy_of_the_film_without_its_guests_on_the_structures_mesh_eV": 1.34, "wavenumbers_cm-1": "434 689", "it_and_its_neighbours_Å": "C 0.00 0.00 0.02; Si 1.67 0.28 0.67; Si -0.85 -0.73 -1.51; Ni -0.73 1.65 -0.80; Ni 1.06 -1.72 -0.65"}, "minima_on_its_two_sides_in_rev-vdW-DF2": {"outer": {"is": "on the face", "depth_Å": -0.18, "eV_against_the_top_on_the_structures_mesh": -0.32}, "inner": {"is": "shallow", "depth_Å": 0.16, "eV_against_the_top_on_the_structures_mesh": -0.34}}}, "from the shallow state to the deep state": {"route": "PET-MAD's route has 8 saddles, of which DFT tried the highest 4.", "inward": {"barrier_eV": {"rev-vdW-DF2": 0.93, "RPBE": 0.91, "BEEF-vdW": 0.94, "r²SCAN+rVV10": 1.13, "range": "0.22 eV, 23% of their mean size"}, "rev-vdW-DF2_zero_point_change_to_the_top_eV": -0.02, "rev-vdW-DF2_prefactor_at_300_°C_per_s": "6.1e+12", "log10_rate_constant_per_s": {"rev-vdW-DF2": [3.1, 4.8, 6.0], "RPBE": [3.3, 5.0, 6.1], "BEEF-vdW": [3.0, 4.8, 6.0], "r²SCAN+rVV10": [1.0, 3.0, 4.5], "range": [2.3, 2.0, 1.6]}}, "outward": {"no_single_barrier_or_rate": "In rev-vdW-DF2 on the structures' mesh, the route passes a minimum 0.31 eV under this state, at a depth of 1.0 Å, from which it has to climb 0.52 eV. That minimum would hold the atom, and the top's height wouldn't give the time that this way takes.", "top_over_this_state_eV": {"rev-vdW-DF2": 0.45, "RPBE": 0.45, "BEEF-vdW": 0.47, "r²SCAN+rVV10": 0.46, "range": "0.02 eV, 4% of their mean size"}}, "top_in_rev-vdW-DF2": {"depth_Å": 2.81, "height_over_the_clean_face's_outermost_atoms_Å": -3.27, "nearest_neighbours_Å": {"Si": [1.83, 1.85, 2.09, 2.19], "Ni": [1.91]}, "bader_charge_e": -2.12, "largest_move_of_a_film_atom_Å": 0.54, "strain_energy_of_the_film_without_its_guests_on_the_structures_mesh_eV": 1.99, "wavenumbers_cm-1": "388 678", "it_and_its_neighbours_Å": "C 0.00 0.00 -3.27; Si 1.76 -0.22 -2.83; Si -0.28 -1.29 -4.56; Ni -0.61 1.71 -3.85; Si -2.07 0.08 -3.00; Si -0.26 1.16 -1.43"}, "minima_on_its_two_sides_in_rev-vdW-DF2": {"outer": {"is": "shallow", "depth_Å": 2.43, "eV_against_the_top_on_the_structures_mesh": -0.36}, "inner": {"is": "deep", "depth_Å": 3.09, "eV_against_the_top_on_the_structures_mesh": -0.16}}}}, "doubts": ["Some of these results are doubtful; see the notes after them."], "notes_on_the_results": {"doubts": ["The deep state has a whole plane of the film shifted sideways by 0.4 Å, so its energy may depend on the slab's size."]}, "run_times": ["rev-vdW-DF2 single points on a crystal at several volumes in VASP (3 atoms): 471 s on 16 vCPUs (AMD EPYC).", "RPBE single points on a crystal at several volumes in VASP (3 atoms): 51 s on 16 vCPUs (AMD EPYC).", "BEEF-vdW single points on a crystal at several volumes in VASP (3 atoms): 430 s on 16 vCPUs (AMD EPYC).", "r²SCAN+rVV10 single points on a crystal at several volumes in VASP (3 atoms): 172 s on 16 vCPUs (AMD EPYC).", "a search with the learned potential PET-MAD, 6 runs (48 to 49 atoms): 20 to 4,371 s each on 16 vCPUs (AMD EPYC).", "rev-vdW-DF2 relaxation of a slab in VASP, with the learned potential PET-MAD choosing the steps, 14 runs (48 to 49 atoms): 188 to 1,133 s each on 16 vCPUs (AMD EPYC, Intel Xeon).", "rev-vdW-DF2 single point on a slab in VASP, with Bader's charges by critic2, 6 runs (48 to 49 atoms): 297 to 517 s each on 16 vCPUs (AMD EPYC, Intel Xeon).", "RPBE, BEEF-vdW and r²SCAN+rVV10 single points on a slab in VASP, 6 runs (48 to 49 atoms): 1,106 to 3,083 s each on 16 vCPUs (AMD EPYC, Intel Xeon).", "rev-vdW-DF2 test for spin in VASP (48 atoms): 600 s on 16 vCPUs (AMD EPYC).", "rev-vdW-DF2 test for spin, force constants of a guest, and single point without it in VASP, 5 runs (49 atoms): 855 to 1,520 s each on 16 vCPUs (AMD EPYC, Intel Xeon).", "rev-vdW-DF2 search for a saddle in VASP, with the learned potential PET-MAD choosing the steps, 7 runs (49 atoms): 512 to 737 s each on 16 vCPUs (AMD EPYC, Intel Xeon).", "rev-vdW-DF2 relaxations from a saddle's two sides in VASP, with the learned potential PET-MAD choosing the steps, 2 runs (49 atoms): 837 to 867 s each on 16 vCPUs (AMD EPYC).", "rev-vdW-DF2 relaxation of a molecule, and its single points in four functionals, in VASP, 2 runs (2 to 5 atoms): 132 to 153 s each on 16 vCPUs (AMD EPYC)."]}